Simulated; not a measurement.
{"formula": "SrAgBi", "space_group": "P6_3/mmc", "property": "Seebeck coefficient against doping and temperature", "of": {"carriers": "holes"}, "method": {"name": "Boltzmann equation at a constant relaxation time, on r²SCAN's bands with spin–orbit coupling and without rVV10", "program": "The DFT code and BoltzTraP2 26.3.1", "known_error": "In our tests on six undoped semimetals at 300 K, it had the wrong sign in four, and missed the measured coefficients by 9 to 177 μV/K. In later tests with the DFT code on ScAs and WSi₂, whose bands overlap by over 1 eV, it had the right signs, and missed their small coefficients by up to 7 μV/K. In our tests on 18 doped crystals with gaps under 1 eV in r²SCAN, it missed 76 measured coefficients by 24 μV/K in the median, and nine in ten by under 100. Our checks add no k-points between the lines that a note describes, so a value can occasionally be off by several times what they show, above all where many bands cross near an edge, as in a supercell."}, "notes": ["Each mass is that of one parabolic band with as many holes and the same conductivity or Seebeck coefficient. Those are of the holes alone, and count the undoped crystal's own among them.", "The values without an axis are for grains of all orientations side by side.", "While one sign of carrier conducts, the coefficient depends on how the relaxation time changes with energy, and not on its length. The second set of values has scattering in proportion to the density of states, which in doped crystals missed measurements by more, nearly always falling short, and sometimes had the wrong sign. Among undoped semimetals it had the measured sign in CoSi, NbP, NbAs, TaAs and ScAs, but on r²SCAN's bands not in Fe₂VAl.", "Doping only moves the Fermi level in the static crystal's bands, which is crude at 10²¹ per cm³. Phonon drag and polarons are left out, and whether the crystal can be so doped or so heated isn't calculated."], "caution": "Some of these results are doubtful; see the notes after them.", "values": {"net_doping_per_cm3": [1e+18, 1e+19, 1e+20, 1e+21], "seebeck_coefficient_microvolt_per_K": {"300 K": [-51, -31, 41, null], "600 K": [-72, -60, 44, null], "900 K": [-80, -72, 12, null]}, "seebeck_coefficient_with_scattering_by_density_of_states_microvolt_per_K": {"300 K": [41, 52, 30, null], "600 K": [45, 49, 48, null], "900 K": [41, 43, 46, null]}, "seebeck_coefficient_by_axis_microvolt_per_K": {"a": {"300 K": [-53, -33, 40, null], "600 K": [-76, -64, 41, null], "900 K": [-85, -77, 6, null]}, "c": {"300 K": [-35, -15, 54, null], "600 K": [-35, -21, 72, null], "900 K": [-26, -17, 58, null]}}, "conductivity_over_relaxation_time_1e18_per_ohm_m_s": {"300 K": [5.7, 5.5, 10, null], "600 K": [9.9, 9.7, 11, null], "900 K": [15, 14, 14, null]}, "conductivity_over_relaxation_time_by_axis_1e18_per_ohm_m_s": {"a": {"300 K": [7.8, 7.6, 14, null], "600 K": [14, 13, 15, null], "900 K": [20, 19, 19, null]}, "c": {"300 K": [1.4, 1.4, 3.2, null], "600 K": [2.6, 2.6, 3.6, null], "900 K": [4.0, 4.0, 4.6, null]}}, "undoped_seebeck_coefficient_microvolt_per_K": {"300 K": -53, "600 K": -73, "900 K": -81}, "undoped_seebeck_coefficient_with_scattering_by_density_of_states_microvolt_per_K": {"300 K": 40, "600 K": 45, "900 K": 41}, "undoped_seebeck_coefficient_by_axis_microvolt_per_K": {"a": {"300 K": -55, "600 K": -77, "900 K": -86}, "c": {"300 K": -37, "600 K": -36, "900 K": -27}}, "undoped_conductivity_over_relaxation_time_1e18_per_ohm_m_s": {"300 K": 5.7, "600 K": 10, "900 K": 15}, "undoped_conductivity_over_relaxation_time_by_axis_1e18_per_ohm_m_s": {"a": {"300 K": 7.9, "600 K": 14, "900 K": 20}, "c": {"300 K": 1.4, "600 K": 2.6, "900 K": 4.0}}, "undoped_carriers_of_each_sign_per_cm3": {"300 K": 2.1e+19, "600 K": 4.3e+19, "900 K": 6.9e+19}, "fermi_level_below_the_valence_band_top_eV": {"300 K": [0.05, 0.06, 0.18, null], "600 K": [0.07, 0.08, 0.18, null], "900 K": [0.1, 0.11, 0.19, null]}, "conductivity_mass_in_electron_masses": {"300 K": [0.21, 0.21, 0.28, null], "600 K": [0.26, 0.26, 0.29, null], "900 K": [0.29, 0.29, 0.31, null]}, "seebeck_mass_in_electron_masses": {"300 K": [0.34, 0.35, 0.31, null], "600 K": [0.33, 0.33, 0.32, null], "900 K": [0.32, 0.32, 0.32, null]}, "highest_power_factor_over_relaxation_time_1e10_W_per_m_K2_s": {"300 K": 1.8, "600 K": 4.1, "900 K": 8.6}, "doping_at_that_power_factor_per_cm3": {"300 K": 9e+19, "600 K": 2e+20, "900 K": 6e+20}, "seebeck_coefficient_at_that_power_factor_microvolt_per_K": {"300 K": 44, "600 K": 49, "900 K": 49}, "overlap_of_these_bands_eV": 0.07}, "structure": {"cell": {"a": 4.879, "c": 8.596}, "sites": [["Sr", "2a", 0, 0, 0], ["Ag", "2c", "1/3", "2/3", 0.25], ["Bi", "2d", "1/3", "2/3", 0.75]], "relaxed_in": "r²SCAN+rVV10", "starting_structure": "a measured one from the Crystallography Open Database"}, "ground_state": {"method": "r²SCAN+rVV10", "program": "dft", "energy_above_hull_meV_per_atom": 0, "magnetic_order": "none"}, "notes_on_the_results": {"notes": ["The undoped crystal's own electrons and holes change the coefficient by 10 μV/K or more up to 10¹⁹ per cm³ at 300 K, up to 10²⁰ at 600 K and up to 10²⁰ at 900 K, and the second set's often at heavier doping and lower temperature too. Those values, of which some even have their sign reversed, hang on the overlap, and on giving electrons and holes the same relaxation time. r²SCAN can close a real gap.", "The bands have an overlap of 0.07 eV, against an overlap of 0.09 eV without spin–orbit coupling. A narrow gap or an overlap can change much with the method, and these results with it.", "Within 0.3 eV of their top, the valence bands have maxima at a point near k = (0, 0, 0.29) (2 valleys). Here k is in the reciprocal axes of the conventional cell. Valleys with a barrier of under 15 meV between them count as one. Where two bands cross, the interpolation can make the crossing look like a valley.", "The sums count the calculated bands' states within 1.2 eV of the band edges, with BoltzTraP2's limit on the Fermi function's argument (fd._FD_XMAX) set to 60. For the second set, our script finds the mean squared velocity at each energy in bins of 0.005 meV, on up to eight randomly shifted k-meshes.", "BoltzTraP2 interpolated the bands from 397 k-points that symmetry leaves distinct, and misses further points near the edges by about 3 meV. The crystal's lattice planes lie up to 8.6 Å apart, so each k-point near a band edge was put on a line of 20 across the zone, at right angles to those planes. As a check, the sums were repeated with lines of half as many, and with a Fourier series that is smoother from one line to the next, and on a coarser mesh of the interpolated bands, each time with other random shifts. That changes the given tables of Seebeck coefficients and conductivities by 1% or less, with a coefficient's size taken as at least 86 μV/K and at most 500.", "If the real crystal has a gap, even HSE06 may leave it too narrow or closed, since the structure was relaxed without one, which can move the bonds that set it.", "The undoped values hang on the overlap, and the coefficient above all on the assumption that electrons and holes have the same relaxation time. At 300, 600 and 900 K the two sets disagree even in its sign, so the bands alone don't settle it.", "A null Seebeck coefficient at one doping is where the Fermi level would lie over 0.5 eV beyond the overlap, which wasn't calculated.", "The highest power factor is sought among the dopings of 10¹⁷ to 10²¹ per cm³ that give the coefficient the carriers' own sign, and leave the Fermi level within 0.5 eV of the overlap. At 900 K it is still rising at one of those limits. At 300, 600 and 900 K its coefficient is under 100 μV/K in size, so the carriers' own conduction of heat would leave a poor thermoelectric.", "The remaining notes are on the crystal's structure and ground state.", "The ground state's bands, in r²SCAN+rVV10, touch or overlap only slightly, and that functional can close a real gap."]}, "run_times": {"this_property": ["r²SCAN single point, 2 runs (6 atoms): 8 s (75 k-points) and 11 s (600 k-points) on 4 vCPUs (AMD EPYC).", "r²SCAN single point with band energies, 3 runs (6 atoms, 320 k-points): from 8 s (bands at 6 k-points) to 14 s (bands at 128 k-points) on 4 vCPUs (AMD EPYC), summing to 33 s.", "r²SCAN single point with band energies (6 atoms, 320 k-points, bands at 349 k-points): 9 s on 16 vCPUs (AMD EPYC).", "r²SCAN+SOC single point with band energies, 4 runs (6 atoms, 405 k-points): from 11 s (bands at 30 k-points) to 31 s (bands at 68 k-points) on 16 vCPUs (AMD EPYC), summing to 76 s.", "r²SCAN+SOC single point with band energies (6 atoms, 405 k-points, bands at 193 k-points): 96 s on 4 vCPUs (Intel Xeon).", "BoltzTraP2, band interpolation and Boltzmann transport, 4 runs (6 atoms, 7 bands): from 24 s to 43 s (both of those: 397 irreducible k-points) on 4 vCPUs (AMD EPYC), summing to 2.3 min.", "BoltzTraP2, band interpolation and search for valleys (6 atoms, 7 bands, 210 irreducible k-points): 12 s on 4 vCPUs (Intel Xeon).", "Together these used 42 vCPU-minutes."]}}